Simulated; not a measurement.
{"material": "amorphous Al₇₂Ti₁₅Te₁₃ oxide", "nominal_atomic_percent": {"Al": 27.27, "O": 62.12, "Te": 4.92, "Ti": 5.68}, "how_its_cells_were_made": "The learned potential PET-MAD-S 1.6 cooled 6 melts of about 102 atoms (starting temperature 2800 to 3200 K) at 62 to 71 K/ps, with its pressure corrected to DFT's, to 45% of their starting temperature, and then to 300 K in a few ps. VASP, in r²SCAN+rVV10 without spin, then relaxed each glass's atoms and volume at 0 K. Springs kept the hot anions from pairing. So fast a quench leaves more disorder than a real glass has, and the composition may really crystallise or unmix.", "cell": "Number 1 of 6. One cell's values scatter about the glass's.", "atoms_in_the_cell": {"Al": 28, "O": 64, "Te": 5, "Ti": 6}, "structure": {"method": "A learned potential's quench, last relaxed in r²SCAN+rVV10 by our DFT code.", "cubic_cell_side_angstrom": 10.603, "positions_angstrom": {"Al": [[9.85, 0.28, 6.19], [9.51, 2.35, 1.06], [7.75, 10.41, 10.28], [5.8, 3.33, 3.1], [10.42, 6.51, 9.85], [1.89, 7.18, 3.91], [8.81, 8.82, 8.41], [8.94, 2.75, 4.02], [2.0, 0.94, 0.77], [1.6, 9.94, 5.1], [4.64, 0.12, 10.13], [7.5, 8.17, 6.09], [2.55, 6.22, 0.9], [9.13, 10.51, 3.43], [2.87, 10.16, 7.49], [1.22, 3.83, 10.47], [0.63, 4.72, 2.82], [3.47, 1.49, 3.74], [3.68, 2.53, 8.85], [1.51, 4.72, 7.86], [6.03, 10.23, 7.69], [9.63, 7.34, 2.36], [10.54, 3.85, 5.77], [5.23, 4.85, 10.47], [4.68, 8.42, 5.03], [1.68, 1.8, 6.46], [10.45, 9.13, 0.71], [6.29, 2.48, 0.41]], "O": [[3.59, 6.95, 4.77], [9.63, 9.14, 2.33], [7.69, 3.66, 3.04], [1.71, 3.61, 6.45], [0.08, 5.4, 6.72], [2.16, 8.83, 8.41], [6.25, 2.7, 4.92], [8.49, 1.21, 5.01], [9.29, 1.5, 2.59], [10.44, 10.3, 4.6], [2.87, 0.7, 2.29], [7.32, 10.13, 3.72], [2.01, 9.07, 3.63], [1.41, 9.89, 0.75], [2.64, 7.38, 2.14], [4.72, 3.23, 7.48], [4.94, 3.18, 10.05], [6.52, 5.02, 6.45], [0.07, 3.5, 4.0], [7.53, 7.43, 7.82], [2.38, 3.69, 9.14], [8.19, 6.37, 2.31], [3.96, 3.16, 3.53], [5.0, 0.64, 4.13], [6.09, 4.33, 1.34], [6.15, 5.53, 9.17], [3.28, 1.24, 10.19], [6.27, 7.29, 5.11], [5.94, 1.76, 2.04], [3.4, 9.43, 5.92], [10.44, 2.12, 6.49], [0.29, 4.85, 9.33], [7.23, 9.65, 8.76], [5.4, 5.07, 3.77], [2.89, 1.37, 7.67], [6.23, 0.93, 10.1], [4.5, 10.06, 8.49], [4.5, 9.71, 0.92], [10.12, 7.48, 8.36], [4.7, 8.98, 3.27], [4.05, 6.01, 0.13], [9.03, 9.08, 6.58], [0.23, 6.46, 3.27], [10.47, 7.35, 0.79], [6.17, 9.44, 6.1], [8.61, 6.0, 10.15], [2.59, 6.09, 7.56], [8.72, 6.91, 5.45], [7.99, 3.16, 0.33], [8.74, 3.93, 5.46], [9.86, 4.14, 1.6], [1.7, 4.74, 1.3], [2.17, 5.25, 3.83], [9.13, 0.48, 7.85], [6.32, 1.15, 6.9], [7.16, 9.86, 1.23], [1.09, 10.53, 6.75], [1.79, 6.86, 10.01], [1.03, 7.82, 5.49], [7.7, 2.95, 8.17], [9.24, 9.3, 10.07], [2.23, 1.15, 4.9], [0.74, 2.22, 0.51], [9.04, 1.14, 10.32]], "Te": [[9.35, 2.14, 8.62], [7.33, 5.56, 4.78], [3.21, 7.34, 8.8], [3.77, 4.93, 4.81], [7.83, 5.63, 8.43]], "Ti": [[8.03, 4.76, 1.49], [6.28, 3.09, 6.8], [10.32, 7.19, 6.46], [6.56, 0.77, 5.07], [5.93, 10.33, 2.39], [3.13, 9.2, 2.18]]}}, "density": {"method": "The volume that VASP's r²SCAN+rVV10 gave after the learned potential's quench.", "known_error": "It was 4% from the measured density (root mean square) in 45 oxide glasses and dense films.", "g_per_cm3": 3.77}, "thermal_conductivity": {"method": "Calculated by the harmonic theory of Allen and Feldman, in r²SCAN+rVV10 without spin, by our plane-wave PAW DFT code. That relaxed the cell's atoms again at its volume, to 0.003 eV/Å, and found its force constants by perturbation theory, at 500 eV and Γ. They were interpolated to 4×4×4 wavevectors, with the long-ranged forces of the Born charges. A mode's diffusivity sums its couplings to the others by the heat flux, and we gave that sum's delta function a Gaussian's standard deviation of 1.4 meV, which is four spacings of the lower half of the modes. The modes have Bose–Einstein statistics, and the structure is frozen at every temperature. Anharmonicity, the long free paths of sound waves, any electrons' heat and a film's interfaces are left out.", "known_error": "It usually reads low, and it failed its check on films. For about 55 bulk oxide glasses at room temperature, it gave a median 0.8 of the measured value, and 0.65 to 1.1 for eight in ten. About a quarter of those were measured as diffusivities, which we multiplied by our own heat capacities. For 19 oxide and nitride films the median was 0.8 too, but that range was 0.5 to 1.6, and it predicted the changes between one laboratory's films no better than assuming none. In–Zn and In–Ga–Zn oxides read 0.45 to 0.75, and no oxide of Hf or Zr could be checked. Other temperatures are nearly unchecked, and the cold values can be much lower still, as Si₃N₄'s was at 100 K.", "at_300_k_w_per_m_k": 1.17, "along_x_y_and_z_at_300_k_w_per_m_k": [1.16, 1.15, 1.18], "by_temperature_w_per_m_k": {"100 K": 0.448, "150 K": 0.707, "200 K": 0.908, "250 K": 1.06, "300 K": 1.17, "400 K": 1.3, "500 K": 1.38, "600 K": 1.43}}, "dielectric_response": {"method": "Perturbation theory in r²SCAN+rVV10 by our DFT code, on a shifted 2×2×2 mesh, with the ions' part from the harmonic modes at Γ. One soft mode can dominate that part in a cell.", "known_error": "These weren't themselves checked against measurements. In 356 oxide cells both constants were a median 2% above those of a method in VASP, whose static constant erred by about 25% against measured oxides. That one was 1.6 to 1.8 times too high for five of nine films with much La or Zr, and only 0.4 to 0.6 of the four highest measured constants, those of Nb₂O₅, SrTa₂O₆, LaLuO₃ and a bismuth borate.", "electronic_dielectric_constant": 3.48, "static_dielectric_constant": 12.7, "mean_born_charges_e": {"Al": 2.96, "O": -2.0, "Te": 3.98, "Ti": 4.23}}, "run_times": ["r²SCAN+rVV10 relaxation, perturbation theory with a field and Allen–Feldman sums in our DFT code (103 atoms): 423 s on 16 vCPUs (AMD EPYC)."]}